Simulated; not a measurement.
{"formula": "LaMgSi2", "space_group": "I4_1/amd", "property": "orbital make-up of the electronic states", "method": {"name": "r²SCAN, with Löwdin's projections of the states", "program": "our DFT code", "known_error": "In our tests on 61 crystals, our DFT code and VASP agreed within 0.05 eV on a centre and 1 point on a share nine times in ten, but another choice of orbitals often changes a share by 10 to 60% of itself, and typically moves a centre by 0.1 eV, or by 0.3 for an early metal's d and 0.7 for a metal's p."}, "notes": ["Our DFT code projects the states on free atoms' orbitals, made orthogonal by Löwdin's method, and our own script averages over energy, so counts and shares are approximate.", "A shell's centre is the mean energy of the middle 80% of its filled states, over all its element's atoms, and its marks are the means around their 10% and 90% points. Its count includes its share of the bonds, so a formally empty shell has one too.", "Energies are from the Fermi level, and states are counted down to −12 eV, or −17 for La 5d and Si 3p. A shell may have gaps between its marks, so its centre is a mean and needn't be a level. Weight in a distant band can pull a mark far out, and the centre too.", "Densities of states are of both spins, and are converged to about 5%, except beside narrow peaks and in dips. Those at the Fermi level are averaged over about 0.1 eV, so beside a steep edge they take in its tail.", "The rest of the states lies in shells that aren't named, such as most elements' outer s, or in no orbital, as between the atoms. Most metals' empty p shells aren't projected on, so their neighbours' counts and shares take in part of that weight.", "The d shell of La is wide enough to take in part of the neighbours' states, so its weight in the filled states and at the Fermi level can be too high.", "The f shell of La is empty in the free atom, so its count is mixed in from other states, and its weight in the filled states and at the Fermi level depends much on the projection."], "structure": {"origin_choice": 2, "cell": {"a": 4.331, "c": 36.938}, "sites": [["La", "8e", 0, 0.25, 0.2982], ["Mg", "8e", 0, 0.25, 0.125], ["Si", "8e", 0, 0.25, 0.7641], ["Si", "8e", 0, 0.25, 0.8271]], "relaxed_in": "r²SCAN", "starting_structure": "a calculated one from the Materials Project"}, "values": {"filled_shells": {"La 5d": {"electrons_per_atom": 2.4, "centre_eV": -2.45, "lower_mark_eV": -7.5, "upper_mark_eV": -0.6}, "La 4f": {"electrons_per_atom": 0.2, "centre_eV": -1.61, "lower_mark_eV": -5.3, "upper_mark_eV": -0.2}, "Si 3p": {"electrons_per_atom": 3.1, "centre_eV": -3.21, "lower_mark_eV": -7.0, "upper_mark_eV": -1.2}}, "states_at_the_fermi_level_per_eV_per_atom": 0.22, "mean_states_per_eV_per_atom_in_ranges_from_the_fermi_level": {"−1.5 to 0 eV": 0.36, "−0.3 to 0 eV": 0.23, "0 to 0.3 eV": 0.24, "0 to 1.5 eV": 0.47}, "shares_at_the_fermi_level_percent": {"Si 3p": 37, "La 5d": 35, "La 4f": 10, "the rest": 18}, "states_at_the_fermi_level_per_eV_per_atom_of_its_element": {"La 5d": 0.31, "La 4f": 0.084, "Si 3p": 0.16}}, "ground_state": {"method": "r²SCAN", "program": "our DFT code", "energy_above_hull_meV_per_atom": 0, "magnetic_order": "none"}, "notes_on_the_results": {"notes": ["Within 1.5 eV of the Fermi level the density of states, per eV and atom and averaged over about 0.1 eV, is highest (0.87) at the upper end of that range. Within 1.5 eV of the Fermi level it is lowest (0.22) at the Fermi level."]}, "run_times": {"this_property": ["Our DFT code, r²SCAN single point with density of states (16 atoms, 8×8×8 k-mesh, 15×15×15 k-mesh for the density of states): 65 s on 16 vCPUs (Intel Xeon)."]}}